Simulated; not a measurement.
{"formula": "CsK2FeH6", "space_group": "I4/mmm", "property": "Bader charges", "method": {"name": "r²SCAN, with Bader's analysis of the density", "program": "our DFT code", "known_error": "In our tests on over 100 crystals, our DFT code's and VASP's mean charges of an element differed by 0.01 e in the median, and by about 0.3 e at most, in perchlorates, where our DFT code's match a calculation with all the electrons."}, "notes": ["A Bader charge is not an oxidation state: in a salt it's usually smaller, and in an alloy it also counts how the atoms share the space.", "Our own script averages the atoms' charges, and gives any maximum of the density on a bond between two like atoms of a non-metal or metalloid to those atoms.", "The remaining notes are on the crystal's structure and ground state.", "r²SCAN can choose the wrong magnetic order, or give one to a crystal that really has none.", "r²SCAN puts the magnetic metals Cr, Fe and Co too low in energy beside many of their compounds, so this crystal's energy above the hull may be too high."], "caution": "The crystal's structure or ground state is in some doubt; see the notes after the results.", "structure": {"cell": {"a": 5.739, "c": 9.253}, "sites": [["Cs", "2a", 0, 0, 0], ["K", "4d", 0, 0.5, 0.25], ["Fe", "2b", 0, 0, 0.5], ["H", "4e", 0, 0, 0.3244], ["H", "8j", 0.2218, 0.5, 0]], "relaxed_in": "r²SCAN", "starting_structure": "a calculated one, made by putting other elements into a structure from the Materials Project or the Crystallography Open Database and relaxing it with the learned potential PET-OMat"}, "values": {"mean_charges_e": {"Cs": 0.77, "K": 0.8, "Fe": 0.7, "H": -0.51}, "mean_basin_volumes_Å3": {"Cs": 35.3, "K": 21.1, "Fe": 12.8, "H": 10.3}}, "ground_state": {"method": "r²SCAN", "program": "our DFT code", "energy_above_hull_meV_per_atom": 33, "magnetic_order": "antiferromagnetic"}, "notes_on_the_results": {"notes": ["The remaining notes are on the crystal's structure and ground state.", "Without a U, the gap in r²SCAN of a compound with moments on an open d shell can be several times too narrow."]}, "run_times": {"this_property": ["Our DFT code, r²SCAN single point with Bader charges (20 atoms, 128 k-points, spin-polarised): 45 s on 16 vCPUs (Intel Xeon)."]}}